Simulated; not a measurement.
{"formula": "Cu2Ga2TeS3", "space_group": "C2", "property": "point defect", "of": {"defect": "S on Te's site"}, "method": {"name": "HSE06 supercell at one k-point, with the atoms held where r²SCAN left them after a search in PBEsol, and corrected for its size", "program": "VASP 6.6.1, with our DFT code for the band gap and the permittivities, and pydefect 0.10.1 for the correction"}, "notes": ["Charges from +2 to −2 were calculated, in a supercell of 48 atoms whose images lie 10.3 Å apart. There, at one mean-value k-point, away from Γ, VASP relaxed 17 defect structures with PBEsol, and then, with r²SCAN, the best at each charge that the defect held. A relaxation stops, often at its first step in the second functional, once it is predicted to gain under 4 meV more in the first or 8 meV in the second, and that gain is counted. One that runs out of steps may have up to 50 meV left. The size correction (after Kumagai and Oba) uses a static permittivity of 10.7 to 11.6 by axis.", "An electron that might trap itself beside it wasn't sought. Only the nearest neighbours are listed, so longer bonds may be left out.", "The remaining notes are on the crystal's structure and ground state.", "r²SCAN puts Cu's and Ag's filled d levels too high, so such a compound's gap is typically 0.6 to 1.1 eV too narrow, and can close."], "structure": {"cell": {"a": 12.141, "b": 5.484, "c": 5.513, "beta": 116.31}, "sites": [["Cu", "4c", 0.1382, 0, 0.8629], ["Ga", "4c", 0.1301, 0.5417, 0.3961], ["Te", "2a", 0, 0.2593, 0], ["S", "2b", 0, 0.78, 0.5], ["S", "4c", 0.25, 0.2769, 0.746]], "relaxed_in": "r²SCAN", "starting_structure": "a calculated one from the Open Quantum Materials Database"}, "values": {"host_band_gap_eV": 1.77, "stable_charges": [0], "transition_levels": []}, "ground_state": {"method": "r²SCAN", "program": "our DFT code", "energy_above_hull_meV_per_atom": 42, "magnetic_order": "none"}, "notes_on_the_results": {"notes": ["VASP then ran HSE06 on one of the defect's structures and on the perfect cell, with the atoms held. Those are the states that were stable in r²SCAN or might become so, and the hybrid hasn't tested any other charge. The valence-band top is the perfect cell's highest level, moved by r²SCAN's step from its k-point to the true top, and the gap of 1.8 eV is HSE06's by our DFT code. These values leave out spin–orbit coupling, which narrows the ground state's gap by 0.02 eV.", "The defect is neutral at every Fermi level, with no level found in the gap. No positive state was found to be stable in the gap. No negative state was found to be stable in the gap.", "Counting from the valence-band top, the study from r²SCAN's energies, in the same gap, has no level in the gap.", "At a charge of 0, it has 2 Cu at 2.33 Å and 2 Ga at 2.33 Å, where Te had 2 Cu at 2.56 Å and 2 Ga at 2.57 Å."], "on_the_method": {"known_error": "This sort of defect wasn't checked systematically, but donors' levels deeper than 0.1 eV were 0.3 eV from measured ones on average, and anion vacancies' 0.5 eV."}}, "run_times": {"this_property": ["Our DFT code, r²SCAN single point (8 atoms, 60 k-points): 8 s on 4 vCPUs (AMD EPYC).", "Our DFT code, HSE06 single point with band energies (8 atoms, 5×5×5 k-mesh, bands at 3 k-points): 2.5 min on 16 vCPUs (AMD EPYC).", "Our DFT code, r²SCAN single point with band energies (8 atoms, 128 k-points, bands at 4 k-points): 13 s on 4 vCPUs (AMD EPYC).", "Our DFT code, r²SCAN DFPT Γ-point phonons, permittivity and Born charges with their ground state (8 atoms, 128 k-points, 432-point k-mesh for the density and further k-points of its own for the field's response): 2.4 min on 16 vCPUs (AMD EPYC).", "pydefect, finite-size charge corrections, 15 runs: 2 to 3 s each on 4 vCPUs (AMD EPYC), summing to 31 s.", "Its runs, timed or not, include those on the perfect crystal, and the semilocal search for the defect's structures."]}}